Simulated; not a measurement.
{"material": "amorphous Si₀.₆Ti₀.₄O₂ on Si", "family": "amorphous insulators on silicon, germanium and other cubic channels", "design": {"channel": "Si", "host": "Si", "guest": "Ti", "share": 0.4, "nitrogen": 0}, "what": "one cell of amorphous Si₀.₆Ti₀.₄O₂", "formula": "Ti15O74Si22", "method": "Quenched from the melt with the learned potential PET-MAD, which also gave the vibrations, and relaxed with its cell in r²SCAN (our DFT code). The gap with vibrations is from one snapshot, so its difference from the gap at rest is noisy. A gap is at Γ. It passes over one filled level for every 20 anions, and up to as many empty ones that are spread over fewer than ten atoms. The optical permittivity is from r²SCAN in VASP.", "check_against_measurements": {"summary": "This method failed its check, against internal photoemission from one group on 12 channels and photoemission from seven groups on silicon. Between channels, a change in the insulator's conduction edge over the channel's valence edge was 0.68 eV off (root mean square), where 0.5 was allowed and predicting no change gives 0.70. A change of insulator was 0.69 eV off for electrons, against 0.64, and 0.87 for holes, against 0.92. Without silica, both were about twice as far off as predicting no change. Against internal photoemission, the conduction edges of insulators other than silica lay 0.5 eV too low on silicon, on average, and 0.5 eV too high on germanium. Barriers for holes were 0.7 eV too high on average, and Al₂O₃'s and HfO₂'s on silicon 0.9 to 2.3 eV too high. Nine of the alloy channels weren't compared, SiGe among them. The channel's gap, which the barrier for electrons subtracts, is unchecked, as are the density, the permittivity and the bonds.", "properties": {}}, "caveats": ["By our own rule, a cell is partly crystallised if its cations' strongest Bragg peak is over half a perfect crystal's. Glassy ones have 0.15 to 0.4 of it, and some lie between.", "The hybrid's gaps of these glasses can miss those of real films by about 2 eV either way. Silica's is 9.9 eV against a measured 8.9 (Afanas'ev and Stesmans, 2000)."], "quench_ps": 13.8, "partly_crystallised": false, "density_g_cm3": 2.278, "optical_permittivity_zz": 2.547, "gap_ev": {"r2scan": 3.835, "hse06": 5.138, "dielectric_dependent_pbe0": 7.39, "dielectric_dependent_pbe0_with_vibrations": 7.196}, "cations": {"Si": {"anions_around": 4.0, "median_bond_angstrom": 1.624}, "Ti": {"anions_around": 4.333, "median_bond_angstrom": 1.827}}, "largest_force_left_ev_angstrom": 0.051, "structure_from_learned_potential": {"lattice_angstrom": [[12.174, 0.0, 0.0], [0.0, 12.174, 0.0], [0.0, 0.0, 12.174]], "sites_fractional": [["O", 0.6547, 0.6458, 0.7945], ["Si", 0.0215, 0.2191, 0.6884], ["O", 0.1104, 0.2805, 0.3915], ["O", 0.046, 0.6765, 0.448], ["Si", 0.8931, 0.4994, 0.0121], ["O", 0.8531, 0.5909, 0.5229], ["Si", 0.3241, 0.4946, 0.3912], ["O", 0.6449, 0.4457, 0.8579], ["O", 0.4595, 0.8589, 0.2887], ["Ti", 0.9133, 0.0363, 0.8646], ["O", 0.3253, 0.49, 0.5228], ["O", 0.4604, 0.4834, 0.9803], ["O", 0.7636, 0.0936, 0.412], ["Ti", 0.9223, 0.0642, 0.1313], ["O", 0.6417, 0.385, 0.0581], ["O", 0.5131, 0.0797, 0.8746], ["O", 0.9141, 0.1547, 0.9896], ["Ti", 0.7156, 0.4126, 0.1805], ["Si", 0.5508, 0.8934, 0.5977], ["O", 0.108, 0.2797, 0.7627], ["O", 0.1305, 0.3799, 0.1907], ["Si", 0.7293, 0.5456, 0.8348], ["Si", 0.5904, 0.1685, 0.9333], ["O", 0.0208, 0.5327, 0.0234], ["Ti", 0.8735, 0.8693, 0.6478], ["O", 0.5877, 0.6981, 0.3151], ["O", 0.3146, 0.9974, 0.1934], ["O", 0.1442, 0.0584, 0.0771], ["Si", 0.11, 0.985, 0.6157], ["Ti", 0.3645, 0.1004, 0.9096], ["O", 0.1474, 0.9838, 0.4881], ["O", 0.0055, 0.5783, 0.6434], ["O", 0.0597, 0.6989, 0.2139], ["O", 0.2746, 0.541, 0.0933], ["O", 0.8935, 0.2913, 0.3999], ["Ti", 0.7609, 0.8525, 0.0234], ["O", 0.6152, 0.9983, 0.5456], ["Ti", 0.8491, 0.2518, 0.8986], ["O", 0.3013, 0.783, 0.7641], ["Si", 0.8733, 0.6044, 0.6568], ["O", 0.0219, 0.4621, 0.4499], ["Si", 0.2483, 0.9092, 0.4435], ["Ti", 0.1521, 0.4603, 0.0657], ["O", 0.8069, 0.5752, 0.9403], ["O", 0.9918, 0.2939, 0.5841], ["O", 0.9589, 0.1615, 0.2307], ["O", 0.7828, 0.0696, 0.1934], ["Ti", 0.8286, 0.1902, 0.3139], ["Si", 0.527, 0.592, 0.2619], ["O", 0.4415, 0.5377, 0.346], ["O", 0.0536, 0.0999, 0.6432], ["O", 0.4987, 0.7826, 0.8422], ["O", 0.8509, 0.7292, 0.6965], ["Si", 0.4079, 0.982, 0.2865], ["O", 0.8878, 0.3842, 0.9415], ["O", 0.2089, 0.829, 0.3461], ["O", 0.208, 0.478, 0.7457], ["O", 0.8561, 0.9637, 0.9888], ["O", 0.7036, 0.8243, 0.8931], ["O", 0.5125, 0.0615, 0.262], ["O", 0.53, 0.81, 0.4944], ["O", 0.292, 0.1895, 0.8286], ["O", 0.4132, 0.6031, 0.7456], ["Si", 0.313, 0.8737, 0.6682], ["O", 0.8584, 0.7548, 0.0786], ["O", 0.9743, 0.9307, 0.177], ["Si", 0.7154, 0.9801, 0.4574], ["Ti", 0.9984, 0.7946, 0.12], ["Si", 0.5615, 0.4032, 0.9535], ["O", 0.3457, 0.9929, 0.4047], ["O", 0.7322, 0.2813, 0.249], ["O", 0.2195, 0.9667, 0.6906], ["O", 0.2951, 0.3766, 0.3343], ["O", 0.2011, 0.3756, 0.9585], ["O", 0.6635, 0.9055, 0.3555], ["Si", 0.256, 0.1053, 0.1397], ["Ti", 0.3349, 0.4907, 0.6769], ["Si", 0.3914, 0.5801, 0.0433], ["Ti", 0.2364, 0.3391, 0.8135], ["O", 0.2908, 0.9659, 0.9208], ["O", 0.1016, 0.8234, 0.0149], ["O", 0.6268, 0.5061, 0.2478], ["O", 0.2864, 0.829, 0.5447], ["O", 0.4373, 0.9236, 0.6597], ["O", 0.5185, 0.2814, 0.9251], ["O", 0.8093, 0.5158, 0.7323], ["O", 0.8423, 0.4766, 0.1328], ["O", 0.6088, 0.1284, 0.0598], ["O", 0.8425, 0.9673, 0.756], ["Si", 0.9881, 0.5748, 0.5086], ["Si", 0.1901, 0.3087, 0.2876], ["Si", 0.5608, 0.8166, 0.3641], ["Ti", 0.6334, 0.0382, 0.1718], ["O", 0.6351, 0.836, 0.685], ["O", 0.3404, 0.1527, 0.0491], ["O", 0.2344, 0.5834, 0.3454], ["O", 0.0194, 0.8884, 0.6339], ["O", 0.4687, 0.622, 0.1445], ["O", 0.9156, 0.1901, 0.7742], ["Si", 0.6229, 0.7732, 0.8019], ["Si", 0.0061, 0.3302, 0.4568], ["O", 0.0512, 0.9973, 0.8629], ["O", 0.7126, 0.1938, 0.8843], ["Si", 0.3915, 0.7051, 0.8261], ["O", 0.8097, 0.9088, 0.5197], ["Ti", 0.1538, 0.9537, 0.9663], ["Ti", 0.1423, 0.6959, 0.3368], ["O", 0.2289, 0.1927, 0.2346], ["O", 0.3592, 0.6705, 0.9508], ["O", 0.6504, 0.9043, 0.1112], ["O", 0.3729, 0.3645, 0.7379]]}, "structure_after_r2scan": {"lattice_angstrom": [[12.039, -0.082, -0.022], [-0.082, 12.618, 0.186], [-0.022, 0.186, 12.093]], "sites_fractional": [["O", 0.6619, 0.6483, 0.8077], ["Si", 0.025, 0.2136, 0.687], ["O", 0.1087, 0.2838, 0.3932], ["O", 0.0414, 0.6641, 0.4364], ["Si", 0.8979, 0.4875, 0.0151], ["O", 0.8472, 0.5905, 0.5207], ["Si", 0.3205, 0.4954, 0.3858], ["O", 0.6488, 0.4509, 0.8624], ["O", 0.4602, 0.859, 0.282], ["Ti", 0.9102, 0.0373, 0.8576], ["O", 0.3176, 0.4906, 0.5185], ["O", 0.458, 0.4842, 0.974], ["O", 0.7593, 0.0833, 0.4034], ["Ti", 0.9308, 0.0708, 0.1325], ["O", 0.6345, 0.3956, 0.0684], ["O", 0.5148, 0.0937, 0.879], ["O", 0.9207, 0.1553, 0.9866], ["Ti", 0.7153, 0.4107, 0.1895], ["Si", 0.5505, 0.8811, 0.5933], ["O", 0.1067, 0.2695, 0.7699], ["O", 0.1289, 0.3684, 0.1858], ["Si", 0.7353, 0.5479, 0.8407], ["Si", 0.5917, 0.1807, 0.9369], ["O", 0.0274, 0.5202, 0.0227], ["Ti", 0.8788, 0.8682, 0.6473], ["O", 0.5841, 0.6972, 0.3119], ["O", 0.3135, 0.0046, 0.1988], ["O", 0.1388, 0.0669, 0.0853], ["Si", 0.1156, 0.9903, 0.6141], ["Ti", 0.3642, 0.1079, 0.9127], ["O", 0.1492, 0.9826, 0.4847], ["O", 0.0063, 0.5743, 0.6354], ["O", 0.0573, 0.7085, 0.2082], ["O", 0.2794, 0.5297, 0.098], ["O", 0.8898, 0.2806, 0.403], ["Ti", 0.7553, 0.8652, 0.0222], ["O", 0.6172, 0.9833, 0.541], ["Ti", 0.858, 0.2508, 0.8953], ["O", 0.2954, 0.789, 0.7746], ["Si", 0.8756, 0.6073, 0.6533], ["O", 0.0066, 0.4563, 0.4454], ["Si", 0.2458, 0.9028, 0.4462], ["Ti", 0.1578, 0.4506, 0.0634], ["O", 0.8163, 0.5687, 0.9463], ["O", 0.9954, 0.2934, 0.586], ["O", 0.9618, 0.1637, 0.2334], ["O", 0.7867, 0.0749, 0.1873], ["Ti", 0.8267, 0.1857, 0.3117], ["Si", 0.5329, 0.5887, 0.2627], ["O", 0.4421, 0.5349, 0.3441], ["O", 0.0629, 0.1034, 0.6366], ["O", 0.4972, 0.7722, 0.8415], ["O", 0.8608, 0.7286, 0.6899], ["Si", 0.4103, 0.9782, 0.2884], ["O", 0.8883, 0.3787, 0.9433], ["O", 0.2057, 0.8249, 0.3504], ["O", 0.1964, 0.4663, 0.7361], ["O", 0.8551, 0.9711, 0.9865], ["O", 0.6998, 0.8305, 0.8916], ["O", 0.5168, 0.0566, 0.2682], ["O", 0.5252, 0.8036, 0.49], ["O", 0.2984, 0.195, 0.8242], ["O", 0.3933, 0.6093, 0.743], ["Si", 0.311, 0.8732, 0.6727], ["O", 0.8498, 0.7704, 0.0833], ["O", 0.9724, 0.9384, 0.1839], ["Si", 0.7178, 0.9701, 0.4522], ["Ti", 0.9916, 0.8099, 0.1242], ["Si", 0.5619, 0.4084, 0.9561], ["O", 0.3508, 0.9784, 0.409], ["O", 0.7286, 0.2765, 0.2487], ["O", 0.2268, 0.9714, 0.6892], ["O", 0.2923, 0.3806, 0.3323], ["O", 0.2084, 0.3724, 0.9553], ["O", 0.6678, 0.8943, 0.3535], ["Si", 0.2547, 0.1108, 0.1463], ["Ti", 0.3259, 0.4945, 0.6736], ["Si", 0.3939, 0.5739, 0.0432], ["Ti", 0.2372, 0.3375, 0.8109], ["O", 0.288, 0.9781, 0.9259], ["O", 0.0937, 0.8412, 0.0166], ["O", 0.6372, 0.5091, 0.259], ["O", 0.2766, 0.8261, 0.5531], ["O", 0.4395, 0.9129, 0.6583], ["O", 0.5223, 0.2902, 0.9267], ["O", 0.8117, 0.5239, 0.7349], ["O", 0.8473, 0.4633, 0.1374], ["O", 0.6066, 0.1429, 0.0657], ["O", 0.8431, 0.9618, 0.7534], ["Si", 0.981, 0.5667, 0.5015], ["Si", 0.1907, 0.3068, 0.2886], ["Si", 0.5599, 0.8118, 0.3592], ["Ti", 0.6347, 0.0456, 0.1712], ["O", 0.6354, 0.8223, 0.6806], ["O", 0.3365, 0.1584, 0.051], ["O", 0.2329, 0.5832, 0.3361], ["O", 0.0249, 0.896, 0.6389], ["O", 0.4784, 0.6127, 0.1401], ["O", 0.9142, 0.1825, 0.7678], ["Si", 0.6237, 0.7689, 0.8039], ["Si", 0.0015, 0.3278, 0.4563], ["O", 0.0518, 0.0084, 0.8609], ["O", 0.7166, 0.2017, 0.8875], ["Si", 0.3834, 0.704, 0.828], ["O", 0.8181, 0.9078, 0.5159], ["Ti", 0.1495, 0.9682, 0.9721], ["Ti", 0.1419, 0.6946, 0.331], ["O", 0.2332, 0.1943, 0.2424], ["O", 0.3551, 0.6648, 0.9539], ["O", 0.6446, 0.9205, 0.1059], ["O", 0.3739, 0.3764, 0.7396]]}, "run_times": ["r²SCAN and HSE06 on the channel's crystal in our DFT code (8 atoms): 26 s on 16 vCPUs (Intel Xeon).", "melt, quench and vibrations of the glass with PET-MAD, 6 runs (111 atoms): 844 to 1,694 s each on 4 vCPUs (AMD EPYC, Intel Xeon).", "r²SCAN relaxation of the glass in our DFT code, 6 runs (111 atoms): 128 to 650 s each on 16 vCPUs (AMD EPYC).", "levels of the glass in our DFT code, once with HSE06 and twice with dielectric-dependent PBE0, 6 runs (111 atoms): 292 to 588 s each on 16 vCPUs (AMD EPYC, Intel Xeon).", "melt and quench of the insulator on the channel with PET-MAD, 10 runs (224 atoms): 912 to 1,207 s each on 16 vCPUs (AMD EPYC, Intel Xeon).", "r²SCAN relaxation of the stack in our DFT code, 10 runs (224 atoms): 100 to 303 s each on 16 vCPUs (AMD EPYC, Intel Xeon)."]}